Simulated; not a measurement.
{"formula": "LaAuSnTe3", "space_group": "P2_1/m", "property": "Mössbauer parameters", "of": {"nucleus": "197Au"}, "method": {"name": "r²SCAN+rVV10", "program": "dft", "known_error": "Those of linear gold(I) were 11 to 38% too small, and those of square-planar gold(III) up to 1.9 mm/s off, most of all where the measured one is near zero."}, "notes": ["Spin–orbit coupling is left out, which can move the gradients at and beside Au, Sn and Te. In our tests it moved some heavy elements' by next to nothing, and Bi's in Bi₂Se₃ by over half.", "Where the asymmetry is near 1, the signs and Vzz's axis say little.", "The remaining notes are on the crystal's structure and ground state.", "Without spin–orbit coupling, a narrow gap in r²SCAN+rVV10 of a compound of Sb, Te, Hg or Tl can be too wide as well as too narrow."], "values": {"sites": {"Au": {"isomer_shift_mm_per_s": null, "quadrupole_splitting_mm_per_s": 0.49, "Vzz_1e21_V_per_m2": 4.1, "asymmetry": 0.87, "Vzz_axis": "towards a neighbouring Te"}}}, "structure": {"cell": {"a": 8.996, "b": 4.339, "c": 9.741, "beta": 100.43}, "sites": [["La", "2e", 0.1671, 0.25, 0.2524], ["Au", "2e", 0.0772, 0.25, 0.5771], ["Sn", "2e", 0.6574, 0.25, 0.1518], ["Te", "2e", 0.0938, 0.25, 0.87], ["Te", "2e", 0.5923, 0.25, 0.8351], ["Te", "2e", 0.7438, 0.25, 0.491]], "relaxed_in": "r²SCAN+rVV10", "starting_structure": "a calculated one from the Alexandria database"}, "ground_state": {"method": "r²SCAN+rVV10", "program": "dft", "energy_above_hull_meV_per_atom": 86, "magnetic_order": "none"}, "notes_on_the_results": {"notes": ["The parameters are for atoms at rest. Velocities are for the γ ray of 77.3 keV. The splitting has the sign of eQVzz, for the ground level's tabulated quadrupole moment Q of +547 mb (Stone, IAEA, INDC(NDS)-0833, 2021).", "At Au the isomer shift comes out as −0.66 mm/s.", "By Löwdin's projections in the DFT code, Au's d orbitals hold 9.75 electrons, and dxy + dx²−y² − (dxz + dyz)/2 − dz² is 0.00, with z along the axis of Vzz. These counts move charge from anions to cations, so they compare only between sites with like neighbours, and to about 0.03 electron. A positive imbalance makes Vzz more positive, but uneven p orbitals, which aren't counted, often outweigh it.", "The isomer shift is against a source in Pt, from the density at the nucleus by a straight line that is fitted to the measured shifts of 12 sites. It misses those by nearly a fifth of their range, so the shift isn't given as a value."]}, "run_times": {"this_property": ["r²SCAN+rVV10 single point with electric field gradients (12 atoms, 100 k-points): 31 s on 4 vCPUs (Intel Xeon).", "r²SCAN+rVV10 single point (12 atoms, 100 k-points): 16 s on 16 vCPUs (AMD EPYC).", "Together these used 6.3 vCPU-minutes."]}}